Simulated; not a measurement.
{"formula": "PdAg", "space_group": "R-3m", "property": "electric field gradients and quadrupole couplings", "method": {"name": "r²SCAN", "program": "our DFT code", "known_error": "In our tests on 74 crystals, 83 quadrupole couplings of various elements lay typically 10% from the measured ones, and within 25% four times in five, though small ones can be far off."}, "notes": ["The gradients are for atoms at rest. Vzz is the tensor's principal value of largest size. A coupling is the size of eQVzz/h, for the isotope's tabulated quadrupole moment Q (Stone, IAEA, INDC(NDS)-0833, 2021).", "The gradient at Pd is what is left of large parts that cancel. In our repeats of gradients over 0.3 × 10²¹ V/m² that passed our other checks, our DFT code's and VASP's sizes differed by over a quarter at 3 of 36 sites of Pd and 12 of 55 of Pt."], "caution": "Some of these results are doubtful; see the notes after them.", "values": {"sites": {"Pd": {"Vzz_1e21_V_per_m2": -0.96, "asymmetry": 0.0, "Vzz_axis": "along c", "isotope": "105Pd", "quadrupole_coupling_size_MHz": 15.3, "highest_NQR_line_MHz": 4.59}, "Ag": {"Vzz_1e21_V_per_m2": -3.26, "asymmetry": 0.0}}}, "structure": {"cell": {"a": 2.825, "c": 13.851}, "sites": [["Pd", "3a", 0, 0, 0], ["Ag", "3b", 0, 0, 0.5]], "relaxed_in": "r²SCAN", "starting_structure": "a calculated one from the Materials Project"}, "ground_state": {"method": "r²SCAN", "program": "our DFT code", "energy_above_hull_meV_per_atom": 0, "magnetic_order": "none"}, "notes_on_the_results": {"notes": ["By Löwdin's projections, Pd's d orbitals hold 9.45 electrons, and dxy + dx²−y² − (dxz + dyz)/2 − dz² is −0.11, with z along the axis of Vzz. These counts move charge from anions to cations, so they compare only between sites with like neighbours, and to about 0.03 electron. A positive imbalance makes Vzz more positive, but uneven p orbitals, which aren't counted, often outweigh it.", "At Ag, a coarser mesh of k-points may change the gradient by up to a quarter, or by 0.04 × 10²¹ V/m² where it is small."]}, "run_times": {"this_property": ["Our DFT code, r²SCAN single point with electric field gradients (2 atoms, 32,000 k-points): 8 s on 16 vCPUs (AMD EPYC).", "Our DFT code, r²SCAN single point with electric field gradients (2 atoms, 13,500 k-points): 14 s on 4 vCPUs (AMD EPYC).", "Our DFT code, r²SCAN single point (2 atoms, 6,912 k-points): 14 s on 4 vCPUs (AMD EPYC).", "Together these used 4.0 vCPU-minutes."]}}